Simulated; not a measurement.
{"formula": "Cu4In3Sn", "space_group": "Pmm2", "property": "relaxed structure and formation energy", "method": {"name": "r²SCAN", "program": "dft", "known_error": "On alloys and other crystals with few anions or none in our tests, it missed measured formation enthalpies by 0.05 eV per atom and volumes by 1.5% on average. Its competing phases and elements may have used any of our builds. Put on one zero, their energies agreed within 0.13 meV per atom in nine of ten, but about one magnetic run in fifty ended in another state."}, "notes": ["A learned potential took the relaxation's first steps, and DFT finished it. No distortion of lower symmetry was looked for, except any that an order of spins or orbitals brings, so the crystal may be unstable against one.", "The values with spin–orbit coupling rest on a further run, with no atom moved. All the others leave it out.", "The hull is built from a list of measured and predicted phases of these elements, in the same method. Most of those were relaxed by a learned potential and then loosely by DFT, which in a few left the potential's cell as it was.", "In our tests the cohesive energies of 22 transition metals missed by 0.4 eV per atom on average, and a compound carries its elements' errors in proportion.", "The states at the Fermi level are averaged over about 0.1 eV.", "A label such as Cu1 counts that element's sites, in the structure's order.", "The formation energy is relative to fcc Cu, tetragonal In and grey Sn.", "Our list of phases has no other structure of this formula, so none was compared.", "r²SCAN puts grey tin, the reference for Sn, about 0.1 eV per atom too far below white tin, the metal (against the real difference in Mehl et al., arXiv:2010.07168). So a metal's formation energy can be about 0.1 eV too high for each Sn atom, as our fit to measured intermetallics also finds, with a wide scatter. That changes its energy above the hull only where elemental Sn is a competing phase."], "values": {"formation_energy_eV_per_atom": 0.031, "energy_above_hull_meV_per_atom": 77, "cohesive_energy_eV_per_atom": 3.22, "band_gap_eV": 0.0, "states_at_fermi_level_per_eV_per_atom": 0.3, "unenhanced_sommerfeld_coefficient_mJ_per_K2_per_mol_of_atoms": 0.71, "density_g_per_cm3": 8.43, "volume_Å3_per_atom": 17.66, "magnetic_order": "none", "formation_energy_with_spin_orbit_eV_per_atom": 0.031, "band_gap_with_spin_orbit_eV": 0.0, "states_at_fermi_level_with_spin_orbit_per_eV_per_atom": 0.3, "dimensions_of_bonding": 3, "is_polar": true, "nearest_neighbours_Å": {"Cu–Cu": 2.51, "Cu–In": 2.69, "Cu–Sn": 2.7}, "neighbours": {"Cu1": "2 Cu at 2.51 Å, 3 In (1 at 2.72 and 2 at 2.82 Å) and 4 Sn at 2.79 Å", "Cu2": "2 Cu at 2.51 Å, 5 In (1 at 2.71 and 4 at 2.81 Å) and 2 Sn at 2.77 Å", "Cu3": "2 Cu at 2.51 Å and 7 In (1 at 2.69, 2 at 2.76 and 4 at 2.81 Å)", "Cu4": "2 Cu at 2.51 Å, 1 Sn at 2.70 Å and 6 In (4 at 2.79 and 2 at 2.80 Å)", "In1": "7 Cu (1 at 2.72, 2 at 2.76 and 4 at 2.79 Å) and 4 Sn at 3.39 Å", "In2 and In3": "7 Cu at 2.69 to 2.82 Å and 4 In at 3.35 Å", "Sn": "7 Cu (1 at 2.70, 2 at 2.77 and 4 at 2.79 Å) and 4 In at 3.39 Å"}, "shortest_distances_of_other_pairs_Å": {"Sn–Sn": 3.55}, "lowest_mixture_of_other_formulas": [{"formula": "Cu10In7", "space_group": "C2/m", "share_of_atoms": 0.708, "formation_energy_eV_per_atom": -0.051, "structure_is_from": "the Materials Project"}, {"formula": "CuIn", "space_group": "P6/mmm", "share_of_atoms": 0.167, "formation_energy_eV_per_atom": -0.061, "structure_is_from": "Alexandria"}, {"formula": "Sn", "share_of_atoms": 0.125}], "energy_above_that_mixture_meV_per_atom": 77}, "structure": {"cell": {"a": 3.547, "b": 4.101, "c": 9.711}, "sites": [["Cu", "1a", 0, 0, 0], ["Cu", "1b", 0, 0.5, 0.1492], ["Cu", "1c", 0.5, 0, 0.5029], ["Cu", "1d", 0.5, 0.5, 0.652], ["In", "1a", 0, 0, 0.7204], ["In", "1b", 0, 0.5, 0.4283], ["In", "1c", 0.5, 0, 0.2259], ["Sn", "1d", 0.5, 0.5, 0.9301]], "relaxed_in": "r²SCAN", "before_relaxation": {"source": "a guess, made by putting other elements into another crystal's structure, and relaxing or resizing it with learned potentials", "space_group": "Pmm2", "cell": {"a": 3.53, "b": 4.143, "c": 9.6}, "sites": [["Cu", "1a", 0, 0, 0], ["Cu", "1b", 0, 0.5, 0.1469], ["Cu", "1c", 0.5, 0, 0.5011], ["Cu", "1d", 0.5, 0.5, 0.6475], ["In", "1a", 0, 0, 0.7187], ["In", "1b", 0, 0.5, 0.4266], ["In", "1c", 0.5, 0, 0.2228], ["Sn", "1d", 0.5, 0.5, 0.9269]]}}, "notes_on_the_results": {"notes": ["The relaxed crystal is itself among the listed phases, one built by analogy with a form of Au₄In₃Sn.", "No lower state came from starting with parallel spins."]}, "run_times": {"relaxation_and_ground_state": ["The learned potential PET-MAD, first guess at the structure, which DFT may not use (8 atoms): 12 s on 4 vCPUs (AMD EPYC).", "r²SCAN single point, 5 runs (8 atoms): from 13 s (240 k-points, light settings) to 31 s (616 k-points) on 4 vCPUs (AMD EPYC), summing to 1.7 min.", "r²SCAN relaxation, 2 runs (8 atoms): 13 s (288 k-points, 5 steps) and 21 s (616 k-points, 6 steps) on 16 vCPUs (AMD EPYC).", "r²SCAN single point with band energies (8 atoms, 324 k-points, bands at 282 k-points): 17 s on 16 vCPUs (AMD EPYC).", "r²SCAN single point with density of states (8 atoms, 120 k-points, 960-point k-mesh for the density of states): 34 s on 4 vCPUs (AMD EPYC).", "r²SCAN+SOC single point with density of states (8 atoms, 120 k-points, 960-point k-mesh for the density of states): 32 s on 16 vCPUs (AMD EPYC).", "Together these used 32 vCPU-minutes."]}}